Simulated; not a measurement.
{"formula": "GeSiS3", "space_group": "P2_1/c", "property": "Seebeck coefficient against doping and temperature", "of": {"carriers": "holes"}, "method": {"name": "Boltzmann equation at a constant relaxation time, on HSE06's bands with spin–orbit coupling, as our own script fitted them to its levels and r²SCAN's", "program": "The DFT code and BoltzTraP2 26.3.1", "known_error": "In our only tests with gaps over 1 eV in r²SCAN, on three oxides and TiCoSb, whose gaps reach 2.2 eV, it fell short of all 14 measured coefficients, typically by a third. Our checks add no k-points between the lines that a note describes, so a value can occasionally be off by several times what they show, above all where many bands cross near an edge, as in a supercell."}, "notes": ["Each mass is that of one parabolic band with as many holes and the same conductivity or Seebeck coefficient.", "The values without an axis are for grains of all orientations side by side. In so low a symmetry the axes are the conductivity's principal ones, which are found anew at each doping and temperature.", "While one sign of carrier conducts, the coefficient depends on how the relaxation time changes with energy, and not on its length. The second set of values has scattering in proportion to the density of states, which in doped crystals missed measurements by more, nearly always falling short, and sometimes had the wrong sign.", "The highest power factor is sought among the dopings of 10¹⁷ to 10²¹ per cm³ that give the coefficient the carriers' own sign, and leave the Fermi level within 0.5 eV of the gap.", "Doping only moves the Fermi level in the static crystal's bands, which is crude at 10²¹ per cm³. Phonon drag and polarons are left out, and whether the crystal can be so doped or so heated isn't calculated.", "The remaining notes are on the crystal's structure and ground state.", "The gap in r²SCAN+rVV10 is typically 20 to 30% too narrow, by our tests."], "values": {"net_doping_per_cm3": [1e+18, 1e+19, 1e+20, 1e+21], "seebeck_coefficient_microvolt_per_K": {"300 K": [643, 445, 250, 87], "600 K": [720, 521, 324, 132], "900 K": [752, 554, 355, 156]}, "seebeck_coefficient_with_scattering_by_density_of_states_microvolt_per_K": {"300 K": [611, 413, 218, 76], "600 K": [692, 493, 297, 112], "900 K": [727, 528, 330, 133]}, "seebeck_coefficient_by_axis_microvolt_per_K": {"best conducting": {"300 K": [655, 457, 261, 88], "600 K": [723, 525, 327, 129], "900 K": [749, 551, 352, 149]}, "second": {"300 K": [634, 436, 242, 89], "600 K": [719, 521, 324, 136], "900 K": [754, 556, 358, 160]}, "third": {"300 K": [605, 407, 209, 66], "600 K": [691, 493, 298, 143], "900 K": [764, 566, 370, 199]}}, "conductivity_over_relaxation_time_1e18_per_ohm_m_s": {"300 K": [0.015, 0.15, 1.5, 15], "600 K": [0.015, 0.15, 1.5, 15], "900 K": [0.014, 0.14, 1.4, 14]}, "conductivity_over_relaxation_time_by_axis_1e18_per_ohm_m_s": {"best conducting": {"300 K": [0.025, 0.25, 2.5, 27], "600 K": [0.026, 0.26, 2.6, 26], "900 K": [0.024, 0.24, 2.4, 23]}, "second": {"300 K": [0.018, 0.18, 1.7, 16], "600 K": [0.017, 0.17, 1.7, 16], "900 K": [0.016, 0.16, 1.6, 15]}, "third": {"300 K": [0.0039, 0.039, 0.36, 1.9], "600 K": [0.0028, 0.028, 0.27, 2.2], "900 K": [0.0025, 0.025, 0.25, 2.3]}}, "fermi_level_below_the_valence_band_top_eV": {"300 K": [-0.13, -0.07, -0.01, 0.1], "600 K": [-0.31, -0.2, -0.07, 0.09], "900 K": [-0.51, -0.34, -0.15, 0.06]}, "conductivity_mass_in_electron_masses": {"300 K": [1.8, 1.8, 1.8, 1.8], "600 K": [1.9, 1.9, 1.9, 1.9], "900 K": [2.0, 2.0, 2.0, 2.1]}, "seebeck_mass_in_electron_masses": {"300 K": [3.2, 3.2, 3.1, 3.1], "600 K": [2.9, 2.9, 2.9, 2.6], "900 K": [2.5, 2.5, 2.4, 2.2]}, "highest_power_factor_over_relaxation_time_1e10_W_per_m_K2_s": {"300 K": 13, "600 K": 27, "900 K": 34}, "doping_at_that_power_factor_per_cm3": {"300 K": 5e+20, "600 K": 7e+20, "900 K": 7e+20}, "seebeck_coefficient_at_that_power_factor_microvolt_per_K": {"300 K": 132, "600 K": 167, "900 K": 183}, "gap_of_these_bands_eV": 2.89}, "structure": {"cell": {"a": 7.05, "b": 10.491, "c": 6.562, "beta": 107.14}, "sites": [["Ge", "4e", 0.1244, 0.0429, 0.2774], ["Si", "4e", 0.3083, 0.7245, 0.4861], ["S", "4e", 0.0492, 0.664, 0.9], ["S", "4e", 0.2169, 0.5296, 0.4398], ["S", "4e", 0.5084, 0.7355, 0.8039]], "relaxed_in": "r²SCAN+rVV10", "starting_structure": "a calculated one from the Alexandria database"}, "ground_state": {"method": "r²SCAN+rVV10", "program": "dft", "energy_above_hull_meV_per_atom": 26, "magnetic_order": "none"}, "notes_on_the_results": {"notes": ["The bands are r²SCAN's, corrected by a fit to HSE06's own levels at 36 k-points. Near the edges the fit misses a point that is left out of it by about 3 meV, on average.", "The bands have a gap of 2.89 eV, against a gap of 2.38 eV in r²SCAN with spin–orbit coupling.", "Within 0.3 eV of their top, the valence bands have maxima at the zone-boundary point k = (0.5, 0, 0) (one valley) and at the zone-boundary point k = (0.5, 0, 0) (one valley, 0.08 eV lower). Here k is in the reciprocal axes of the conventional cell. Valleys with a barrier of under 15 meV between them count as one. Where two bands cross, the interpolation can make the crossing look like a valley.", "The sums count the calculated bands' states within 1.2 eV of the band edges, with BoltzTraP2's limit on the Fermi function's argument (fd._FD_XMAX) set to 60. For the second set, our script finds the mean squared velocity at each energy in bins of 0.005 meV, on up to eight randomly shifted k-meshes.", "BoltzTraP2 interpolated the bands from 535 k-points that symmetry leaves distinct, and misses further points near the edges by about 1 meV. The crystal's lattice planes lie up to 10.5 Å apart, so each k-point near a band edge was put on a line of 12 across the zone, at right angles to those planes. As a check, the sums were repeated with lines of half as many, and with a Fourier series that is smoother from one line to the next, each time with other random shifts. That changes the given tables of Seebeck coefficients and conductivities by 4% or less, with a coefficient's size taken as at least 86 μV/K and at most 500."]}, "run_times": {"this_property": ["r²SCAN single point, 2 runs (20 atoms): 10 s (24 k-points) and 17 s (90 k-points) on 4 vCPUs (Intel Xeon 6975P-C).", "r²SCAN single point with band energies, 3 runs (20 atoms, 24 k-points): from 11 s (bands at 17 k-points) to 36 s (bands at 78 k-points) on 4 vCPUs, summing to 65 s.", "r²SCAN+SOC single point with band energies, 10 runs (20 atoms, 24 k-points): from 16 s (bands at 4 k-points) to 3.3 min (bands at 84 k-points) on 16 vCPUs, summing to 15 min.", "Gaussian-process model of a hybrid's correction to the bands, 3 runs: 1 to 2 s each on 4 vCPUs (AMD EPYC), summing to 5 s.", "HSE06+SOC single point with band energies, 2 runs (20 atoms, 8 k-points, light settings): 3.4 min (bands at 12 k-points) and 5.7 min (bands at 18 k-points) on 32 vCPUs (AMD EPYC).", "BoltzTraP2, band interpolation and Boltzmann transport, 3 runs (20 atoms): from 12 s to 16 s (both of those: 15 bands, 535 irreducible k-points) on 4 vCPUs (AMD EPYC), summing to 41 s.", "BoltzTraP2, band interpolation and search for valleys (20 atoms, 15 bands, 204 irreducible k-points): 3 s on 4 vCPUs (AMD EPYC).", "Together these used 8.9 vCPU-hours."]}}